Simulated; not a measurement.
{"material": "amorphous Zr₀.₉Mg₀.₁O₁.₉ on monolayer MoS₂", "family": "amorphous insulators on monolayer channels", "design": {"channel": "MoS2", "host": "Zr", "guest": "Mg", "share": 0.1, "nitrogen": 0}, "what": "one cell of amorphous Zr₀.₉Mg₀.₁O₁.₉", "formula": "Mg4Zr32O68", "method": "Quenched from the melt with the learned potential PET-MAD, which also gave the vibrations, and relaxed with its cell in r²SCAN (our DFT code). The gap with vibrations is from one snapshot, so its difference from the gap at rest is noisy. A gap is at Γ. It passes over one filled level for every 20 anions, and up to as many empty ones that are spread over fewer than ten atoms. The optical permittivity is from r²SCAN in VASP.", "check_against_measurements": {"summary": "This method failed its check, against 20 barriers for holes by photoemission on MoS₂ and WS₂ of one or more layers. A change of insulator was 1.31 eV off (root mean square), where 0.5 was allowed and predicting no change gives 1.28. The values were 1.0 eV off, and the worst, one each of TiO₂ and ZnO, 2.5 eV. Three changes of channel on silica were 0.95 eV off, against 0.57. Six conduction edges by internal photoemission were from 0.4 eV too low to 1.4 eV too high. These figures are from before hydrogen was tethered to the anions in the melt. The channel's gap, which the barrier for electrons subtracts, is unchecked, as are the density, the permittivity and the bonds.", "properties": {}}, "caveats": ["By our own rule, a cell is partly crystallised if its cations' strongest Bragg peak is over half a perfect crystal's. Glassy ones have 0.15 to 0.4 of it, and some lie between.", "The hybrid's gaps of these glasses can miss those of real films by about 2 eV either way. Silica's is 9.9 eV against a measured 8.9 (Afanas'ev and Stesmans, 2000)."], "quench_ps": 14.1, "partly_crystallised": false, "density_g_cm3": 5.15, "optical_permittivity_zz": 4.41, "gap_ev": {"r2scan": 4.218, "hse06": 5.281, "dielectric_dependent_pbe0": 5.828, "dielectric_dependent_pbe0_with_vibrations": 5.505}, "cations": {"Mg": {"anions_around": 5.0, "median_bond_angstrom": 2.058}, "Zr": {"anions_around": 6.562, "median_bond_angstrom": 2.143}}, "largest_force_left_ev_angstrom": 0.041, "structure_from_learned_potential": {"lattice_angstrom": [[11.003, 0.0, 0.0], [0.0, 11.003, 0.0], [0.0, 0.0, 11.003]], "sites_fractional": [["O", 0.0949, 0.3485, 0.8713], ["O", 0.0308, 0.7109, 0.3448], ["Zr", 0.025, 0.195, 0.8197], ["O", 0.6999, 0.0575, 0.9651], ["Mg", 0.1761, 0.3005, 0.0362], ["Zr", 0.3534, 0.5064, 0.5401], ["O", 0.6907, 0.5614, 0.9365], ["O", 0.9059, 0.2163, 0.9722], ["Zr", 0.8817, 0.5628, 0.3623], ["O", 0.3452, 0.8235, 0.0425], ["O", 0.613, 0.737, 0.147], ["O", 0.1574, 0.1399, 0.9507], ["Zr", 0.4279, 0.4095, 0.1191], ["O", 0.8187, 0.8723, 0.0551], ["O", 0.0745, 0.1878, 0.6344], ["Zr", 0.1304, 0.3806, 0.3224], ["Zr", 0.2421, 0.9879, 0.9913], ["O", 0.2315, 0.521, 0.3806], ["Zr", 0.511, 0.8772, 0.081], ["O", 0.9028, 0.4539, 0.0165], ["Zr", 0.9902, 0.7868, 0.1669], ["O", 0.5351, 0.1951, 0.6224], ["Mg", 0.402, 0.1135, 0.2692], ["Zr", 0.0165, 0.8271, 0.8683], ["O", 0.3687, 0.5975, 0.183], ["Zr", 0.3913, 0.8805, 0.4611], ["O", 0.5113, 0.2561, 0.2274], ["O", 0.8476, 0.6669, 0.2001], ["O", 0.579, 0.905, 0.4796], ["O", 0.1615, 0.72, 0.1491], ["O", 0.8747, 0.6741, 0.5362], ["Zr", 0.6138, 0.1775, 0.0794], ["O", 0.7844, 0.413, 0.2901], ["Zr", 0.2518, 0.173, 0.5699], ["O", 0.2348, 0.596, 0.636], ["O", 0.3726, 0.869, 0.6436], ["Zr", 0.8299, 0.0656, 0.3576], ["Zr", 0.0115, 0.8284, 0.4909], ["O", 0.9997, 0.4703, 0.234], ["O", 0.5322, 0.0279, 0.1722], ["O", 0.6368, 0.7078, 0.6781], ["Zr", 0.2358, 0.7582, 0.7026], ["Zr", 0.7839, 0.3888, 0.875], ["O", 0.2767, 0.3416, 0.1912], ["Zr", 0.1062, 0.0927, 0.2824], ["O", 0.1821, 0.2159, 0.3909], ["O", 0.0621, 0.9912, 0.4321], ["Zr", 0.7104, 0.7747, 0.523], ["O", 0.2522, 0.0444, 0.183], ["O", 0.3224, 0.1565, 0.7376], ["O", 0.9559, 0.9858, 0.2196], ["O", 0.4673, 0.4905, 0.6942], ["Zr", 0.7665, 0.6951, 0.0309], ["Zr", 0.6464, 0.0586, 0.5704], ["O", 0.9192, 0.9994, 0.8532], ["O", 0.4259, 0.0088, 0.9323], ["O", 0.5577, 0.4758, 0.2352], ["O", 0.9272, 0.5148, 0.7912], ["O", 0.0589, 0.9167, 0.0309], ["Zr", 0.8871, 0.0448, 0.0452], ["O", 0.1518, 0.6782, 0.8678], ["O", 0.7883, 0.1476, 0.1805], ["O", 0.9431, 0.2063, 0.3677], ["Zr", 0.3029, 0.6443, 0.9962], ["Zr", 0.6033, 0.3697, 0.6391], ["O", 0.2165, 0.8005, 0.4628], ["O", 0.9661, 0.6924, 0.0032], ["O", 0.8222, 0.1128, 0.545], ["O", 0.8759, 0.2817, 0.7379], ["O", 0.0528, 0.808, 0.6716], ["Zr", 0.6294, 0.334, 0.3538], ["O", 0.6033, 0.8111, 0.918], ["Zr", 0.246, 0.6888, 0.3067], ["Mg", 0.8247, 0.626, 0.7087], ["O", 0.6895, 0.6404, 0.3915], ["Zr", 0.9168, 0.2778, 0.5503], ["O", 0.286, 0.3407, 0.5578], ["Zr", 0.8837, 0.3313, 0.1504], ["O", 0.3894, 0.7101, 0.8246], ["O", 0.0566, 0.2446, 0.1694], ["O", 0.4501, 0.5309, 0.9689], ["Zr", 0.0475, 0.5232, 0.9197], ["O", 0.8376, 0.8848, 0.4192], ["O", 0.8363, 0.7637, 0.8312], ["Zr", 0.4803, 0.1605, 0.8176], ["O", 0.4095, 0.8149, 0.2811], ["O", 0.6564, 0.1402, 0.391], ["O", 0.6249, 0.2888, 0.8146], ["O", 0.7055, 0.4904, 0.7289], ["O", 0.357, 0.0579, 0.4429], ["O", 0.7421, 0.3467, 0.5179], ["O", 0.1931, 0.9054, 0.835], ["Mg", 0.4614, 0.8778, 0.8008], ["O", 0.7585, 0.9176, 0.6465], ["O", 0.4234, 0.6587, 0.4434], ["Zr", 0.5323, 0.6474, 0.2892], ["O", 0.5155, 0.4091, 0.4718], ["O", 0.2102, 0.4869, 0.0161], ["O", 0.9896, 0.4297, 0.4638], ["Zr", 0.737, 0.9227, 0.8276], ["O", 0.7102, 0.3311, 0.0527], ["O", 0.5788, 0.009, 0.7508], ["Zr", 0.5512, 0.6035, 0.815], ["O", 0.4614, 0.2535, 0.9929]]}, "structure_after_r2scan": {"lattice_angstrom": [[10.94, 0.243, 0.171], [0.243, 11.096, 0.083], [0.171, 0.083, 10.91]], "sites_fractional": [["O", 0.108, 0.349, 0.8713], ["O", 0.0357, 0.7161, 0.3448], ["Zr", 0.0396, 0.2013, 0.8199], ["O", 0.6997, 0.0596, 0.9621], ["Mg", 0.1904, 0.2954, 0.0374], ["Zr", 0.3551, 0.5086, 0.5384], ["O", 0.6961, 0.565, 0.9362], ["O", 0.9077, 0.2152, 0.9669], ["Zr", 0.882, 0.5574, 0.3618], ["O", 0.3494, 0.8213, 0.0393], ["O", 0.6163, 0.7379, 0.1493], ["O", 0.1587, 0.1358, 0.9524], ["Zr", 0.426, 0.4145, 0.123], ["O", 0.8196, 0.8708, 0.0606], ["O", 0.0826, 0.1819, 0.6332], ["Zr", 0.1419, 0.3831, 0.3401], ["Zr", 0.2365, 0.979, 0.9917], ["O", 0.2277, 0.5329, 0.3845], ["Zr", 0.508, 0.8815, 0.0884], ["O", 0.9102, 0.4477, 0.0228], ["Zr", 0.9842, 0.7876, 0.168], ["O", 0.5296, 0.1978, 0.6254], ["Mg", 0.3923, 0.1312, 0.2591], ["Zr", 0.015, 0.8234, 0.8665], ["O", 0.3679, 0.5999, 0.1852], ["Zr", 0.3896, 0.8867, 0.4549], ["O", 0.5151, 0.2615, 0.2275], ["O", 0.8509, 0.6648, 0.2038], ["O", 0.5751, 0.9062, 0.4791], ["O", 0.1624, 0.7235, 0.1447], ["O", 0.8746, 0.673, 0.5364], ["Zr", 0.6162, 0.1832, 0.0765], ["O", 0.7858, 0.4173, 0.2903], ["Zr", 0.2611, 0.1821, 0.5673], ["O", 0.2376, 0.5981, 0.641], ["O", 0.3745, 0.8734, 0.6399], ["Zr", 0.8297, 0.0599, 0.3555], ["Zr", 0.0035, 0.8288, 0.4927], ["O", 0.0092, 0.464, 0.242], ["O", 0.5271, 0.0362, 0.1673], ["O", 0.6354, 0.7075, 0.6822], ["Zr", 0.24, 0.7624, 0.699], ["Zr", 0.7907, 0.3877, 0.8802], ["O", 0.2814, 0.3326, 0.2042], ["Zr", 0.099, 0.0947, 0.2796], ["O", 0.1665, 0.2069, 0.3968], ["O", 0.0332, 0.9935, 0.429], ["Zr", 0.7064, 0.7718, 0.5214], ["O", 0.2503, 0.0409, 0.1821], ["O", 0.3163, 0.1763, 0.7416], ["O", 0.9567, 0.9869, 0.213], ["O", 0.4673, 0.4879, 0.6951], ["Zr", 0.7687, 0.696, 0.0283], ["Zr", 0.6416, 0.0561, 0.5685], ["O", 0.9152, 0.9925, 0.8486], ["O", 0.4178, 0.0115, 0.9309], ["O", 0.5584, 0.4756, 0.2348], ["O", 0.9305, 0.5144, 0.7988], ["O", 0.0551, 0.9135, 0.026], ["Zr", 0.8848, 0.0424, 0.0386], ["O", 0.1558, 0.6744, 0.8684], ["O", 0.7842, 0.1463, 0.177], ["O", 0.9289, 0.2081, 0.3539], ["Zr", 0.3018, 0.6473, 0.9967], ["Zr", 0.6078, 0.3649, 0.6449], ["O", 0.214, 0.8117, 0.4631], ["O", 0.968, 0.6889, 0.0045], ["O", 0.8198, 0.1068, 0.546], ["O", 0.8847, 0.2851, 0.7356], ["O", 0.0518, 0.8065, 0.6724], ["Zr", 0.6326, 0.3326, 0.3535], ["O", 0.6051, 0.8187, 0.9238], ["Zr", 0.2422, 0.6953, 0.3075], ["Mg", 0.8249, 0.6233, 0.7121], ["O", 0.6861, 0.6364, 0.3956], ["Zr", 0.9182, 0.2646, 0.5477], ["O", 0.2731, 0.3501, 0.5264], ["Zr", 0.8899, 0.3249, 0.1573], ["O", 0.3923, 0.7116, 0.8222], ["O", 0.0621, 0.2389, 0.1623], ["O", 0.4542, 0.5323, 0.9709], ["Zr", 0.0533, 0.5207, 0.9232], ["O", 0.8293, 0.8783, 0.4097], ["O", 0.8359, 0.7615, 0.8342], ["Zr", 0.4746, 0.1636, 0.8219], ["O", 0.4142, 0.8182, 0.2766], ["O", 0.6539, 0.1397, 0.3929], ["O", 0.6271, 0.2831, 0.8194], ["O", 0.7073, 0.4856, 0.7299], ["O", 0.3591, 0.0653, 0.4394], ["O", 0.7434, 0.3405, 0.5167], ["O", 0.1941, 0.9006, 0.8315], ["Mg", 0.4619, 0.8775, 0.8012], ["O", 0.7572, 0.9104, 0.6421], ["O", 0.4181, 0.6607, 0.4422], ["Zr", 0.5344, 0.6452, 0.2881], ["O", 0.5172, 0.4066, 0.4749], ["O", 0.2202, 0.4833, 0.0209], ["O", 0.9871, 0.4204, 0.4707], ["Zr", 0.7359, 0.9236, 0.8262], ["O", 0.7107, 0.3345, 0.0546], ["O", 0.5758, 0.0103, 0.7514], ["Zr", 0.5521, 0.5972, 0.8145], ["O", 0.452, 0.2573, 0.9961]]}, "run_times": ["r²SCAN and HSE06 on the channel in our DFT code, 2 runs (3 to 12 atoms): 8 to 30 s each on 16 vCPUs (AMD EPYC, Intel Xeon).", "melt, quench and vibrations of the glass with PET-MAD, 6 runs (104 atoms): 2,527 to 2,628 s each on 4 vCPUs (AMD EPYC).", "r²SCAN relaxation of the glass in our DFT code, 6 runs (104 atoms): 164 to 568 s each on 16 vCPUs (AMD EPYC).", "levels of the glass in our DFT code, once with HSE06 and twice with dielectric-dependent PBE0, 6 runs (104 atoms): 197 to 679 s each on 16 vCPUs (AMD EPYC, Intel Xeon).", "melt and quench of the film with PET-MAD, 16 runs (125 atoms): 1,475 to 3,517 s each on 4 vCPUs (AMD EPYC).", "relaxation of the sheet on the film with PET-MAD and D3, 16 runs (161 atoms): 392 to 826 s each on 4 vCPUs (AMD EPYC).", "r²SCAN+rVV10 relaxation of the stack in our DFT code, 16 runs (161 atoms): 52 to 155 s each on 16 vCPUs (AMD EPYC, Intel Xeon)."]}